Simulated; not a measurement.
{"fragment": "SiH3CH3", "formula": "SiCH6", "covered_by": "N(CH3)2*, 6 in the cell, or 3.9 a nm²", "face": "NbSi₂(10-12)", "about": "Part of a network of reactions for the thermal atomic layer deposition of NbSi2 on itself. The slab was cut from the crystal at rev-vdW-DF2's lattice (a = 4.810, c = 6.607 Å), and is 7.6 Å thick, with its lowest 52% of atoms held and Si outermost. In rev-vdW-DF2 it had the lowest surface energy, by only 1 to 3%, of 24 endings of 6 low-index faces that aren't polar, each in its smallest cell, at chemical potentials midway between those of the film's equilibria with its two neighbouring solids. In rev-vdW-DF2's tests of this slab with Cl, CO and an adatom, a finer k-mesh than the energies' moved an energy of adsorption by up to 0.006 eV (0.5%), a wider cell (where the site was the same) by 0.01 eV (1.0%), and more held layers by 0.03 eV (2.5%), where the percentages are of those energies' mean size.", "method": "Plane-wave PAW DFT in our DFT code. rev-vdW-DF2 made the structures and vibrations, from starts that learned potentials proposed, and r²SCAN+rVV10, optB88-vdW and RPBE are single points on those structures. optB88-vdW is close kin to rev-vdW-DF2, so their agreement shows little. RPBE has no dispersion, so it binds large fragments too weakly, to the slab and to each other. A star marks what is adsorbed. Energies are electronic, with no zero-point energy unless they say so. PET-MAD ran with D3 dispersion. The slab is Nb27Si60, with its lowest 45 atoms held, in a cell of 1.53 nm² by 27.5 Å, with a dipole correction. Its k-mesh is 2×2 shifted for structures and 3×3 shifted for energies, which are extrapolated from a Gaussian smearing of 0.2 eV. Each energy had a search for lower electronic states. rev-vdW-DF2's also tested for a magnet, and the other methods have spin only where it found one. In a bond or a structure the slab's atoms are marked (s) and the layer's (l), and z is from the slab's highest atom under the layer alone. Atoms count as bonded within 1.22 times the sum of their covalent radii plus 0.1 Å, and hollows of different stacking aren't told apart. Wavenumbers are with the slab held still, so by the reduced mass the stretch of a bond to one of its atoms is too low, by up to about half where that atom is much the lighter. The layer is held still too, so the stretch of a heavy atom's bond to one of its light atoms can be several times too low. The layer's copies are spectators, and whatever the equation names is added to them. Every structure has that same count, which stay whole on the slab but are arranged anew, and its energy is taken against the layer alone, as its own search arranged it, which needn't be the lowest way. What is added can squeeze the spectators into the rest of a small cell, which can cost more than on a wide face at this coverage. Only a metal atom that is added, bare or in a complex, may bond to spectators, and not if one of its ligands is their like. Any other bond to one counts as another species, and so as another step. Whether such a layer would form, or last at a process's temperature, isn't tested here.", "the_layer_alone_in_rev-vdW-DF2": {"copies_by_their_bonds": {"N to 1 Nb and 1 Si": 3, "N to 1 Si": 3}}, "known_errors": ["Against 9 binding energies of H, O and small molecules on Ru, Rh and Ir, derived from measurements, the mean absolute error was 0.33 eV (29% of the mean size) in rev-vdW-DF2, 0.49 (43%) in r²SCAN+rVV10, 0.33 (29%) in optB88-vdW and 0.29 (25%) in RPBE. In rev-vdW-DF2, all of them were too strong. RPBE's error is mostly that of NH₃ and two alkanes, which it binds too weakly or not at all. In rev-vdW-DF2, 7 differences between them of over 0.2 eV (0.61 on average) were 25% off, and 100% had the right sign. So rev-vdW-DF2 missed our pass mark (0.2 eV and 25%, with differences under 50% off and 85% right in sign). Trends between faces are barely tested. No measured case had a halogen, a precursor or a large ligand, or was on Mo or a compound.", "That check is of clean faces. Among spectators only two values were checked, water's binding among O on Ru and CO's barrier to burning among O on Rh (with 0.44 of a layer, against the measured 0.5), and the mean absolute error was 0.18 eV (20% of the mean size) in rev-vdW-DF2, 0.33 (37%) in r²SCAN+rVV10, 0.18 (21%) in optB88-vdW and 0.27 (30%) in RPBE. These are too few for a pass.", "A lower arrangement may exist. A fragment that is no step's reactant has seldom had such a start.", "Of 161 random states and tops on covered faces, a search twice as long from another seed found one lower by over 0.1 eV for 29 (18%), by 1.12 eV at most, and only a higher one for 25. It found one for 1 of the 2 that had none.", "In 14 random cases with no spin in the narrower cells, VASP's r²SCAN+rVV10 gave the saddles' heights over their two ends within 0.008 eV of this program's on average (1.0% of their mean size), and 0.04 eV at worst."], "search": "The learned potential PET-MAD relaxed 56 starts, and then 32 changes to the lowest. The starts brought the free molecule down onto the layer or into a hole in it, or took its poses from the clean face, so a lower form may lie behind a barrier. Some were set aside, as it broke up (2 starts). Another learned potential relaxed the lowest again. DFT relaxed 5 of the proposed structures.", "reaction": "SiH3CH3(g) → SiH3CH3*", "its_energy_eV": {"covered": {"rev-vdW-DF2": -0.3, "r²SCAN+rVV10": -0.3, "optB88-vdW": -0.4, "RPBE": 0.23, "range": "0.63 eV, 205% of their mean size (0.10 eV without RPBE)", "signs": "differ, but only by RPBE's"}, "clean": {"rev-vdW-DF2": -0.85, "r²SCAN+rVV10": -0.91, "optB88-vdW": -0.7, "RPBE": -0.1}}, "rise_from_the_clean_face_eV": {"rev-vdW-DF2": 0.55, "r²SCAN+rVV10": 0.6, "optB88-vdW": 0.3, "RPBE": 0.32, "range": "0.30 eV, 68% of their mean size (0.30 eV without RPBE)", "signs": "agree"}, "in_rev-vdW-DF2": {"bonded": "it lies clear of the slab", "bonded_on_the_clean_face": "Si to 2 Nb and 1 Si; H to 1 Nb (×2)", "bonds_to_the_slab_Å": "none, and the nearest contact is 3.41 Å", "own_bonds_Å": {"C1–H2": 1.1, "C1–H3": 1.1, "C1–H4": 1.1, "C1–Si5": 1.88, "Si5–H6": 1.49, "Si5–H7": 1.49, "Si5–H8": 1.5}, "bader_charge_e": -0.0, "bader_charges_e": {"C1": -0.71, "H2": 0.01, "H3": 0.01, "H4": 0.01, "Si5": 2.66, "H6": -0.67, "H7": -0.66, "H8": -0.67}, "work_function_eV": {"the_layer_alone": 3.46, "with_it": 3.46}, "wavenumbers_cm-1": "39 41 54 66 81 127 223 510 516 680 855 858 907 930 935 1243 1412 1413 2141 2150 2159 2946 3022 3025", "to_the_nearest_spectators_Å": ["H7–H(l) 2.44", "H3–H(l) 2.50", "H4–H(l) 2.55"], "structure_Å": "C1 0.00 0.00 4.87; H2 0.12 -0.23 5.94; H3 -0.95 0.54 4.74; H4 -0.08 -0.95 4.33; Si5 1.45 1.01 4.23; H6 2.74 0.31 4.51; H7 1.34 1.25 2.76; H8 1.49 2.34 4.92; H(l) 0.78 3.12 1.31; H(l) -1.49 1.23 2.40; H(l) -1.42 -2.51 2.83"}, "notes": ["SiH3CH3* is bound differently on the clean face (Si to 2 Nb and 1 Si; H to 1 Nb (×2)), so the two faces' values are of unlike states."], "doubts": ["Some of these results are doubtful; see the notes after them."], "notes_on_the_results": {"doubts": ["In rev-vdW-DF2 1 of 5 starts of SiH3CH3* didn't stay as they were. The lowest of those became SiH2CH3* + H*, 0.04 eV above the given state, which may be short-lived."]}, "run_times": ["a search for a fragment's layers with the learned potential PET-MAD (195 atoms): 8,173 s on 16 vCPUs (AMD EPYC).", "anneals by molecular dynamics, and relaxations with a learned potential, and not DFT (141 atoms): 118 s on one shared H100.", "relaxations with a learned potential, and not DFT, 2 runs (141 to 149 atoms): 2 s each on one shared H100.", "rev-vdW-DF2 relaxation of a slab in our DFT code, 9 runs (141 to 149 atoms): 140 to 578 s each on 16 vCPUs (AMD EPYC, Intel Xeon).", "rev-vdW-DF2 single point on a slab in our DFT code, with a search for lower electronic states, 5 runs (141 to 149 atoms): 49 to 1,043 s each on 16 vCPUs (AMD EPYC, Intel Xeon).", "a search for a fragment's poses with the learned potential PET-MAD (95 atoms): 298 s on 16 vCPUs (Intel Xeon).", "a search for a fragment's poses among spectators with the learned potential PET-MAD (149 atoms): 1,263 s on 16 vCPUs (AMD EPYC).", "r²SCAN+rVV10 single point on a slab in our DFT code, with a search for lower electronic states, 3 runs (141 to 149 atoms): 255 to 605 s each on 16 vCPUs (AMD EPYC, Intel Xeon).", "optB88-vdW single point on a slab in our DFT code, with a search for lower electronic states, 3 runs (141 to 149 atoms): 55 to 122 s each on 16 vCPUs (AMD EPYC, Intel Xeon).", "RPBE single point on a slab in our DFT code, with a search for lower electronic states, 3 runs (141 to 149 atoms): 41 to 168 s each on 16 vCPUs (AMD EPYC, Intel Xeon).", "rev-vdW-DF2 force constants of an adsorbate by finite differences in our DFT code, 2 runs (149 atoms): 366 to 400 s each on 16 vCPUs (AMD EPYC).", "rev-vdW-DF2 relaxation with a molecule's height held in our DFT code, with the learned potential PET-MAD choosing the steps, 2 runs (149 atoms): 171 to 721 s each on 16 vCPUs (AMD EPYC, Intel Xeon)."]}